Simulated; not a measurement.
{"formula": "La6Cu6O17", "space_group": "C2/m", "property": "plasma frequency and Fermi velocity", "method": {"name": "r²SCAN", "program": "The DFT code and BoltzTraP2 26.3.1", "known_error": "In our tests on 28 metals, its plasma frequencies missed the measured ones by 13% in the median and were mostly too high, most of all in the magnets Fe and FeSn, at 1.7 and 2.6 times the measured."}, "notes": ["BoltzTraP2 interpolated the bands from 3038 irreducible k-points. The sums over the Fermi surface are at 300 K, without spin–orbit coupling. The plasma frequency is Drude's, unscreened. All electrons are taken to have one mean free path λ, which isn't calculated. Correlations that make electrons heavier are left out."], "caution": "Some of these results are doubtful; see the notes after them.", "values": {"plasma_frequency_eV": 2.41, "rms_fermi_velocity_1e5_m_per_s": 4.85, "resistivity_times_mean_free_path_1e-16_ohm_m2": 43.4, "lowest_plasma_frequency_eV": 0.07, "highest_plasma_frequency_eV": 3.84, "resistivity_times_mean_free_path_along_best_axis_1e-16_ohm_m2": 18.1, "resistivity_times_mean_free_path_along_worst_axis_1e-16_ohm_m2": null}, "structure": {"cell": {"a": 6.731, "b": 11.681, "c": 10.493, "beta": 97.13}, "sites": [["La", "4i", 0.4564, 0, 0.7606], ["La", "8j", 0.048, 0.1666, 0.26], ["Cu", "2a", 0, 0, 0], ["Cu", "2c", 0, 0, 0.5], ["Cu", "4e", 0.25, 0.25, 0], ["Cu", "4h", 0, 0.3374, 0.5], ["O", "2d", 0, 0.5, 0.5], ["O", "4g", 0, 0.1667, 0], ["O", "4h", 0, 0.1684, 0.5], ["O", "4i", 0.113, 0, 0.6668], ["O", "4i", 0.1884, 0, 0.1418], ["O", "8j", 0.0973, 0.3375, 0.6693], ["O", "8j", 0.1972, 0.3305, 0.1416]], "relaxed_in": "r²SCAN", "starting_structure": "a calculated one from the Materials Project"}, "ground_state": {"method": "r²SCAN", "program": "dft", "energy_above_hull_meV_per_atom": 69, "magnetic_order": "none"}, "notes_on_the_results": {"notes": ["The plasma frequency is 3.84 eV along b, 1.62 along a and 0.07 normal to the ab plane, with a root mean square of 2.41.", "The resistivity times λ is 18.1 × 10⁻¹⁶ Ω m² along b, 72.1 along a and 31000 normal to the ab plane, with a harmonic mean of 43.4. A product of over 999 isn't given as a value, since it is only rough, and the k-mesh's noise can make it far too low.", "A plasma frequency under 0.2 eV may be mostly the k-mesh's noise.", "The remaining notes are on the crystal's structure and ground state.", "Learned potentials relaxed some other structures of this formula and put them higher, and DFT didn't calculate them, so one may still be lower.", "By the formula's charges, there are holes on its Cu or its anions, which r²SCAN may spread too far. So the real crystal may have moments or a gap, as most other salts with such holes do in our calculations."]}, "run_times": {"this_property": ["r²SCAN single point with band energies, 14 runs (29 atoms, 120 k-points): from 27 s (bands at 60 k-points) to 96 s (bands at 546 k-points) on 16 vCPUs (AMD EPYC), summing to 16 min.", "BoltzTraP2, band interpolation and Boltzmann transport, 5 runs (29 atoms, 4 bands): from 2 s (60 irreducible k-points) to 31 s (3,038 irreducible k-points) on 4 vCPUs (AMD EPYC), summing to 44 s.", "Together these used 4.3 vCPU-hours."]}}